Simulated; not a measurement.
{"formula": "Ba2CaWN4", "space_group": "Pmmn", "property": "effective masses", "method": {"name": "r²SCAN without spin–orbit coupling or phonons, as the bare bands' conductivity masses, averaged over each edge's carriers at 300 K", "program": "The DFT code and BoltzTraP2 26.3.1", "known_error": "In our tests against HSE06 with spin–orbit coupling, r²SCAN's mean masses were 8% off for the electrons of 12 semiconductors and 13% off for the holes of nine, which were mostly too light."}, "notes": ["A carrier's mass is the harmonic mean over directions.", "The distance to the next band is the least at one k-point, among the states within 0.1 eV of the edge.", "Coordinates of k are in the reciprocal axes of the conventional cell.", "The remaining notes are on the crystal's structure and ground state.", "The gap in r²SCAN is typically 20 to 30% too narrow, by our tests."], "structure": {"origin_choice": 2, "cell": {"a": 6.203, "b": 7.76, "c": 6.457}, "sites": [["Ba", "4e", 0.25, 0.0031, 0.2346], ["Ca", "2a", 0.25, 0.25, 0.7723], ["W", "2b", 0.25, 0.75, 0.7974], ["N", "4e", 0.25, 0.5437, 0.6465], ["N", "4f", 0.5109, 0.25, 0.0248]], "relaxed_in": "r²SCAN", "starting_structure": "a calculated one from the Alexandria database"}, "values": {"electron_mass_mₑ": 0.81, "electron_masses_by_direction_mₑ": {"along a": 0.61, "along b": 0.68, "along c": 1.7}, "electron_density_of_states_mass_mₑ": 0.92, "effective_density_of_conduction_states_at_300_K_per_cm3": 2.2e+19, "conduction_bottom_at": "Γ", "distance_to_the_next_conduction_band_eV": 0.3, "hole_mass_mₑ": 1.6, "hole_masses_by_direction_mₑ": {"along b": 0.74, "along c": 3.1, "along a": 4.9}, "hole_density_of_states_mass_mₑ": 2.1, "effective_density_of_valence_states_at_300_K_per_cm3": 7.7e+19, "valence_top_at": "zone-boundary point k = (0, 0, 0.5)", "distance_to_the_next_valence_band_eV": 0.22}, "ground_state": {"method": "r²SCAN", "program": "dft", "energy_above_hull_meV_per_atom": 63, "magnetic_order": "none"}, "notes_on_the_results": {"notes": ["The remaining notes are on the crystal's structure and ground state.", "The crystal lies 63 meV per atom above another structure of this formula, one built by analogy with a form of Ba₂CaMoN₄, in space group Pbca.", "Another structure of this formula, a measured one (COD 8101305) in space group Fddd, lies 52 meV per atom below the crystal."]}, "run_times": {"this_property": ["r²SCAN single point with band energies (16 atoms, 36 k-points, bands at 39 k-points): 23 s on 4 vCPUs (Intel Xeon).", "r²SCAN single point with band energies, 4 runs (16 atoms, 36 k-points): from 12 s (bands at 200 k-points) to 17 s (bands at 320 k-points) on 16 vCPUs (AMD EPYC), summing to 56 s.", "BoltzTraP2, band interpolation and Boltzmann transport (16 atoms, 5 bands, 458 irreducible k-points): 5 s on 4 vCPUs (AMD EPYC).", "Together these used 17 vCPU-minutes."]}}